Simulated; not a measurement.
{"formula": "Ag2AsS3", "space_group": "Imm2", "property": "Bader charges", "method": {"name": "r²SCAN, with Bader's analysis of the density", "program": "our DFT code", "known_error": "In our tests on over 100 crystals, our DFT code's and VASP's mean charges of an element differed by 0.01 e in the median, and by about 0.3 e at most, in perchlorates, where our DFT code's match a calculation with all the electrons."}, "notes": ["Sites are numbered by element in the order of the structure's list, and are given only where an element's atoms differ by 0.05 e or more.", "A Bader charge is not an oxidation state: in a salt it's usually smaller, and in an alloy it also counts how the atoms share the space.", "Our own script averages the atoms' charges, and gives any maximum of the density on a bond between two like atoms of a non-metal or metalloid to those atoms.", "Electrons between the atoms, as in an electride, count as an atom's unless the density has a maximum there."], "structure": {"cell": {"a": 4.353, "b": 11.466, "c": 5.441}, "sites": [["Ag", "4d", 0, 0.3434, 0], ["As", "2a", 0, 0, 0.0198], ["S", "2b", 0, 0.5, 0.3392], ["S", "4d", 0, 0.1551, 0.2607]], "relaxed_in": "r²SCAN", "starting_structure": "a calculated one from the Alexandria database"}, "values": {"mean_charges_e": {"Ag": 0.45, "As": 0.95, "S": -0.62}, "charges_of_unlike_sites_e": {"S1": -0.55, "S2": -0.65}, "mean_basin_volumes_Å3": {"Ag": 21.9, "As": 17.6, "S": 24.8}}, "ground_state": {"method": "r²SCAN", "program": "our DFT code", "energy_above_hull_meV_per_atom": 38, "magnetic_order": "none"}, "run_times": {"this_property": ["Our DFT code, r²SCAN single point with Bader charges (6 atoms, 768 k-points): 31 s on 4 vCPUs (AMD EPYC)."]}}